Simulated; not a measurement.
{"series": "H that leaves one passivated site, to end in a back bond (at H122, a dangling bond on Ga, backed by two As and one O) in a stack of Al₂O₃ on cation-terminated In₀.₅Ga₀.₅As(001), by the charge", "what_changes": "the charge", "about": "These values are gathered from the members' own records, and the series may have further members that aren't given here. A pair of members is compared in the methods that have both. The methods disagree on it if two put it in opposite orders, each by more than any stated margin, and it's otherwise too close to tell if one is within that margin. Signs are counted likewise. A percentage is null where the mean size is within the margin. Agreement between methods doesn't show that they're right.", "quantities": [{"quantity": "the barrier from the start, in eV", "methods_and_checks": [{"for": ["−1"], "about": "Plane-wave PAW DFT, with waves that fade out about a cutoff of 510 eV and end at 561, the one k-point (¼, ¼, ¼) and 0.01 eV of Gaussian smearing. A learned potential proposed each route, and r²SCAN and HSE06 each relaxed its ends and its elastic band, unless a member's note says otherwise. The other hybrids are single points on HSE06's path, and the other functionals on r²SCAN's. Each member has its own lowest route, so the partner atoms can differ, as well as what the series changes. A route has a start and an end. Each is this route's own local minimum, with the reactants or the products side by side, and their lowest form can lie well under it. Against 10 measured activation energies of H₂'s reaction with dangling bonds and of the H's loss, with zero-point terms, HSE06 was 0.35 eV off on average (16% of their size). That missed our marks, but beat predicting no change between like cases. The others' mean misses were: HISS 0.36 eV (17%), r²SCAN 0.39 eV (18%). At the Si and Ge of a channel, its barriers counted from H₂ in the gas were on average 0.33 eV too low (21%), and its energies to free an H atom 0.48 eV too high (18%). Some of the measured barriers count from H₂ dissolved in the oxide, which could move that first error by 0.1 eV (6%) either way. Those are all in Si, SiGe, SiC or SiO₂, and no other material's, passivant's or step's energy was checked. For Al₂O₃ on cation-terminated In₀.₅Ga₀.₅As(001), the HSE06 barrier for holes from In₀.₅Ga₀.₅As into amorphous Al₂O₃, as a mean over its interfaces, is 0.50 eV (19%) under one laboratory's measurement. For Al₂O₃ on cation-terminated In₀.₅Ga₀.₅As(001), the HSE06 barrier for electrons from the valence edge of In₀.₅Ga₀.₅As into amorphous Al₂O₃, as a mean over its interfaces, is 0.08 eV (2%) under the median of 2 laboratories' measurements. On Al₂O₃ on cation-terminated In₀.₅Ga₀.₅As(001): The disorder of so small a cell leaves a built-in field of about 0.5 V/nm in the film, in HSE06, which shifts its levels with depth."}, {"for": ["no added charge"], "about": "Plane-wave PAW DFT, with waves that fade out about a cutoff of 510 eV and end at 561, the one k-point (¼, ¼, ¼) and 0.01 eV of Gaussian smearing. A learned potential proposed each route, and r²SCAN and HSE06 each relaxed its ends and its elastic band, unless a member's note says otherwise. The other hybrids are single points on HSE06's path, and the other functionals on r²SCAN's. Each member has its own lowest route, so the partner atoms can differ, as well as what the series changes. A route has a start and an end. Each is this route's own local minimum, with the reactants or the products side by side, and their lowest form can lie well under it. Against 10 measured activation energies of H₂'s reaction with dangling bonds and of the H's loss, with zero-point terms, HSE06 was 0.35 eV off on average (16% of their size). That missed our marks, but beat predicting no change between like cases. The others' mean misses were: HISS 0.36 eV (17%), r²SCAN 0.39 eV (18%). At the Si and Ge of a channel, its barriers counted from H₂ in the gas were on average 0.33 eV too low (21%), and its energies to free an H atom 0.48 eV too high (18%). Some of the measured barriers count from H₂ dissolved in the oxide, which could move that first error by 0.1 eV (6%) either way. Those are all in Si, SiGe, SiC or SiO₂, and no other material's, passivant's or step's energy was checked. On Al₂O₃ on cation-terminated In₀.₅Ga₀.₅As(001): The disorder of so small a cell leaves a built-in field of about 0.5 V/nm in the film, in HSE06, which shifts its levels with depth."}], "members": [{"member": "−1", "note": "It breaks Ga2–As9, Ga2–As10 and Ga2–H263. It forms As10–H263 and O118–Al225. In HSE06 and r²SCAN H263 ends on As10 alone, and not midway in a bond.", "HSE06": 1.34, "HISS": 1.52, "r²SCAN": 1.26}, {"member": "no added charge", "note": "It breaks Ga2–As9, Ga2–As10 and Ga2–H263. It forms In3–O118 and As9–H263. In HSE06 and r²SCAN H263 ends on As9 alone, and not midway in a bond.", "HSE06": 1.48, "HISS": 1.77, "r²SCAN": 1.59, "RPBE": 1.38}], "agreement": {"margin": 0.05, "all methods": {"on_each_member's_sign": {"agree": 2, "disagree": 0}, "on_each_pair's_order": {"agree": 1, "disagree": 0}}, "HISS against HSE06": {"on_each_member's_sign": {"agree": 2, "disagree": 0}, "on_each_pair's_order": {"agree": 1, "disagree": 0}, "mean_difference": 0.235, "mean_absolute_difference_as_percent_of_the_mean_size": 16.7, "mean_absolute_difference_in_changes_between_members_as_percent_of_their_mean_size": 78.6}, "r²SCAN against HSE06": {"on_each_member's_sign": {"agree": 2, "disagree": 0}, "on_each_pair's_order": {"agree": 1, "disagree": 0}, "mean_difference": 0.015, "mean_absolute_difference_as_percent_of_the_mean_size": 6.7, "mean_absolute_difference_in_changes_between_members_as_percent_of_their_mean_size": 135.7}}}, {"quantity": "the reverse barrier, in eV", "methods_and_checks": [{"for": ["−1"], "about": "Plane-wave PAW DFT, with waves that fade out about a cutoff of 510 eV and end at 561, the one k-point (¼, ¼, ¼) and 0.01 eV of Gaussian smearing. A learned potential proposed each route, and r²SCAN and HSE06 each relaxed its ends and its elastic band, unless a member's note says otherwise. The other hybrids are single points on HSE06's path, and the other functionals on r²SCAN's. Each member has its own lowest route, so the partner atoms can differ, as well as what the series changes. A route has a start and an end. Each is this route's own local minimum, with the reactants or the products side by side, and their lowest form can lie well under it. Against 10 measured activation energies of H₂'s reaction with dangling bonds and of the H's loss, with zero-point terms, HSE06 was 0.35 eV off on average (16% of their size). That missed our marks, but beat predicting no change between like cases. The others' mean misses were: HISS 0.36 eV (17%), r²SCAN 0.39 eV (18%). At the Si and Ge of a channel, its barriers counted from H₂ in the gas were on average 0.33 eV too low (21%), and its energies to free an H atom 0.48 eV too high (18%). Some of the measured barriers count from H₂ dissolved in the oxide, which could move that first error by 0.1 eV (6%) either way. Those are all in Si, SiGe, SiC or SiO₂, and no other material's, passivant's or step's energy was checked. For Al₂O₃ on cation-terminated In₀.₅Ga₀.₅As(001), the HSE06 barrier for holes from In₀.₅Ga₀.₅As into amorphous Al₂O₃, as a mean over its interfaces, is 0.50 eV (19%) under one laboratory's measurement. For Al₂O₃ on cation-terminated In₀.₅Ga₀.₅As(001), the HSE06 barrier for electrons from the valence edge of In₀.₅Ga₀.₅As into amorphous Al₂O₃, as a mean over its interfaces, is 0.08 eV (2%) under the median of 2 laboratories' measurements. On Al₂O₃ on cation-terminated In₀.₅Ga₀.₅As(001): The disorder of so small a cell leaves a built-in field of about 0.5 V/nm in the film, in HSE06, which shifts its levels with depth."}, {"for": ["no added charge"], "about": "Plane-wave PAW DFT, with waves that fade out about a cutoff of 510 eV and end at 561, the one k-point (¼, ¼, ¼) and 0.01 eV of Gaussian smearing. A learned potential proposed each route, and r²SCAN and HSE06 each relaxed its ends and its elastic band, unless a member's note says otherwise. The other hybrids are single points on HSE06's path, and the other functionals on r²SCAN's. Each member has its own lowest route, so the partner atoms can differ, as well as what the series changes. A route has a start and an end. Each is this route's own local minimum, with the reactants or the products side by side, and their lowest form can lie well under it. Against 10 measured activation energies of H₂'s reaction with dangling bonds and of the H's loss, with zero-point terms, HSE06 was 0.35 eV off on average (16% of their size). That missed our marks, but beat predicting no change between like cases. The others' mean misses were: HISS 0.36 eV (17%), r²SCAN 0.39 eV (18%). At the Si and Ge of a channel, its barriers counted from H₂ in the gas were on average 0.33 eV too low (21%), and its energies to free an H atom 0.48 eV too high (18%). Some of the measured barriers count from H₂ dissolved in the oxide, which could move that first error by 0.1 eV (6%) either way. Those are all in Si, SiGe, SiC or SiO₂, and no other material's, passivant's or step's energy was checked. On Al₂O₃ on cation-terminated In₀.₅Ga₀.₅As(001): The disorder of so small a cell leaves a built-in field of about 0.5 V/nm in the film, in HSE06, which shifts its levels with depth."}], "members": [{"member": "−1", "note": "It breaks Ga2–As9, Ga2–As10 and Ga2–H263. It forms As10–H263 and O118–Al225. In HSE06 and r²SCAN H263 ends on As10 alone, and not midway in a bond.", "HSE06": 0.46, "HISS": 0.48, "r²SCAN": 0.42}, {"member": "no added charge", "note": "It breaks Ga2–As9, Ga2–As10 and Ga2–H263. It forms In3–O118 and As9–H263. In HSE06 and r²SCAN H263 ends on As9 alone, and not midway in a bond.", "HSE06": 0.79, "HISS": 0.92, "r²SCAN": 0.91, "RPBE": 0.9}], "agreement": {"margin": 0.05, "all methods": {"on_each_member's_sign": {"agree": 2, "disagree": 0}, "on_each_pair's_order": {"agree": 1, "disagree": 0}}, "HISS against HSE06": {"on_each_member's_sign": {"agree": 2, "disagree": 0}, "on_each_pair's_order": {"agree": 1, "disagree": 0}, "mean_difference": 0.075, "mean_absolute_difference_as_percent_of_the_mean_size": 12.0, "mean_absolute_difference_in_changes_between_members_as_percent_of_their_mean_size": 33.3}, "r²SCAN against HSE06": {"on_each_member's_sign": {"agree": 2, "disagree": 0}, "on_each_pair's_order": {"agree": 1, "disagree": 0}, "mean_difference": 0.04, "mean_absolute_difference_as_percent_of_the_mean_size": 12.8, "mean_absolute_difference_in_changes_between_members_as_percent_of_their_mean_size": 48.5}}}, {"quantity": "the reaction energy, in eV", "methods_and_checks": [{"for": ["−1"], "about": "Plane-wave PAW DFT, with waves that fade out about a cutoff of 510 eV and end at 561, the one k-point (¼, ¼, ¼) and 0.01 eV of Gaussian smearing. A learned potential proposed each route, and r²SCAN and HSE06 each relaxed its ends and its elastic band, unless a member's note says otherwise. The other hybrids are single points on HSE06's path, and the other functionals on r²SCAN's. Each member has its own lowest route, so the partner atoms can differ, as well as what the series changes. A route has a start and an end. Each is this route's own local minimum, with the reactants or the products side by side, and their lowest form can lie well under it. Against 10 measured activation energies of H₂'s reaction with dangling bonds and of the H's loss, with zero-point terms, HSE06 was 0.35 eV off on average (16% of their size). That missed our marks, but beat predicting no change between like cases. The others' mean misses were: HISS 0.36 eV (17%), r²SCAN 0.39 eV (18%). At the Si and Ge of a channel, its barriers counted from H₂ in the gas were on average 0.33 eV too low (21%), and its energies to free an H atom 0.48 eV too high (18%). Some of the measured barriers count from H₂ dissolved in the oxide, which could move that first error by 0.1 eV (6%) either way. Those are all in Si, SiGe, SiC or SiO₂, and no other material's, passivant's or step's energy was checked. For Al₂O₃ on cation-terminated In₀.₅Ga₀.₅As(001), the HSE06 barrier for holes from In₀.₅Ga₀.₅As into amorphous Al₂O₃, as a mean over its interfaces, is 0.50 eV (19%) under one laboratory's measurement. For Al₂O₃ on cation-terminated In₀.₅Ga₀.₅As(001), the HSE06 barrier for electrons from the valence edge of In₀.₅Ga₀.₅As into amorphous Al₂O₃, as a mean over its interfaces, is 0.08 eV (2%) under the median of 2 laboratories' measurements. On Al₂O₃ on cation-terminated In₀.₅Ga₀.₅As(001): The disorder of so small a cell leaves a built-in field of about 0.5 V/nm in the film, in HSE06, which shifts its levels with depth."}, {"for": ["no added charge"], "about": "Plane-wave PAW DFT, with waves that fade out about a cutoff of 510 eV and end at 561, the one k-point (¼, ¼, ¼) and 0.01 eV of Gaussian smearing. A learned potential proposed each route, and r²SCAN and HSE06 each relaxed its ends and its elastic band, unless a member's note says otherwise. The other hybrids are single points on HSE06's path, and the other functionals on r²SCAN's. Each member has its own lowest route, so the partner atoms can differ, as well as what the series changes. A route has a start and an end. Each is this route's own local minimum, with the reactants or the products side by side, and their lowest form can lie well under it. Against 10 measured activation energies of H₂'s reaction with dangling bonds and of the H's loss, with zero-point terms, HSE06 was 0.35 eV off on average (16% of their size). That missed our marks, but beat predicting no change between like cases. The others' mean misses were: HISS 0.36 eV (17%), r²SCAN 0.39 eV (18%). At the Si and Ge of a channel, its barriers counted from H₂ in the gas were on average 0.33 eV too low (21%), and its energies to free an H atom 0.48 eV too high (18%). Some of the measured barriers count from H₂ dissolved in the oxide, which could move that first error by 0.1 eV (6%) either way. Those are all in Si, SiGe, SiC or SiO₂, and no other material's, passivant's or step's energy was checked. On Al₂O₃ on cation-terminated In₀.₅Ga₀.₅As(001): The disorder of so small a cell leaves a built-in field of about 0.5 V/nm in the film, in HSE06, which shifts its levels with depth."}], "members": [{"member": "−1", "note": "It breaks Ga2–As9, Ga2–As10 and Ga2–H263. It forms As10–H263 and O118–Al225. In HSE06 and r²SCAN H263 ends on As10 alone, and not midway in a bond.", "HSE06": 0.87, "HISS": 1.03, "r²SCAN": 0.85}, {"member": "no added charge", "note": "It breaks Ga2–As9, Ga2–As10 and Ga2–H263. It forms In3–O118 and As9–H263. In HSE06 and r²SCAN H263 ends on As9 alone, and not midway in a bond.", "HSE06": 0.69, "HISS": 0.85, "r²SCAN": 0.68, "RPBE": 0.48}], "agreement": {"margin": 0.05, "all methods": {"on_each_member's_sign": {"agree": 2, "disagree": 0}, "on_each_pair's_order": {"agree": 1, "disagree": 0}}, "HISS against HSE06": {"on_each_member's_sign": {"agree": 2, "disagree": 0}, "on_each_pair's_order": {"agree": 1, "disagree": 0}, "mean_difference": 0.16, "mean_absolute_difference_as_percent_of_the_mean_size": 20.5, "mean_absolute_difference_in_changes_between_members_as_percent_of_their_mean_size": 0.0}, "r²SCAN against HSE06": {"on_each_member's_sign": {"agree": 2, "disagree": 0}, "on_each_pair's_order": {"agree": 1, "disagree": 0}, "mean_difference": -0.015, "mean_absolute_difference_as_percent_of_the_mean_size": 1.9, "mean_absolute_difference_in_changes_between_members_as_percent_of_their_mean_size": 5.6}}}, {"quantity": "the top's height over the separated reactants, with the site neutral, any molecule in the gas and any carrier at the band edge of In₀.₅Ga₀.₅As, in eV", "methods_and_checks": [{"for": ["−1"], "about": "Plane-wave PAW DFT, with waves that fade out about a cutoff of 510 eV and end at 561, the one k-point (¼, ¼, ¼) and 0.01 eV of Gaussian smearing. A learned potential proposed each route, and r²SCAN and HSE06 each relaxed its ends and its elastic band, unless a member's note says otherwise. The other hybrids are single points on HSE06's path, and the other functionals on r²SCAN's. Each member has its own lowest route, so the partner atoms can differ, as well as what the series changes. A route has a start and an end. Each is this route's own local minimum, with the reactants or the products side by side, and their lowest form can lie well under it. Against 10 measured activation energies of H₂'s reaction with dangling bonds and of the H's loss, with zero-point terms, HSE06 was 0.35 eV off on average (16% of their size). That missed our marks, but beat predicting no change between like cases. The others' mean misses were: HISS 0.36 eV (17%), r²SCAN 0.39 eV (18%). At the Si and Ge of a channel, its barriers counted from H₂ in the gas were on average 0.33 eV too low (21%), and its energies to free an H atom 0.48 eV too high (18%). Some of the measured barriers count from H₂ dissolved in the oxide, which could move that first error by 0.1 eV (6%) either way. Those are all in Si, SiGe, SiC or SiO₂, and no other material's, passivant's or step's energy was checked. For Al₂O₃ on cation-terminated In₀.₅Ga₀.₅As(001), the HSE06 barrier for holes from In₀.₅Ga₀.₅As into amorphous Al₂O₃, as a mean over its interfaces, is 0.50 eV (19%) under one laboratory's measurement. For Al₂O₃ on cation-terminated In₀.₅Ga₀.₅As(001), the HSE06 barrier for electrons from the valence edge of In₀.₅Ga₀.₅As into amorphous Al₂O₃, as a mean over its interfaces, is 0.08 eV (2%) under the median of 2 laboratories' measurements. On Al₂O₃ on cation-terminated In₀.₅Ga₀.₅As(001): The disorder of so small a cell leaves a built-in field of about 0.5 V/nm in the film, in HSE06, which shifts its levels with depth."}, {"for": ["no added charge"], "about": "Plane-wave PAW DFT, with waves that fade out about a cutoff of 510 eV and end at 561, the one k-point (¼, ¼, ¼) and 0.01 eV of Gaussian smearing. A learned potential proposed each route, and r²SCAN and HSE06 each relaxed its ends and its elastic band, unless a member's note says otherwise. The other hybrids are single points on HSE06's path, and the other functionals on r²SCAN's. Each member has its own lowest route, so the partner atoms can differ, as well as what the series changes. A route has a start and an end. Each is this route's own local minimum, with the reactants or the products side by side, and their lowest form can lie well under it. Against 10 measured activation energies of H₂'s reaction with dangling bonds and of the H's loss, with zero-point terms, HSE06 was 0.35 eV off on average (16% of their size). That missed our marks, but beat predicting no change between like cases. The others' mean misses were: HISS 0.36 eV (17%), r²SCAN 0.39 eV (18%). At the Si and Ge of a channel, its barriers counted from H₂ in the gas were on average 0.33 eV too low (21%), and its energies to free an H atom 0.48 eV too high (18%). Some of the measured barriers count from H₂ dissolved in the oxide, which could move that first error by 0.1 eV (6%) either way. Those are all in Si, SiGe, SiC or SiO₂, and no other material's, passivant's or step's energy was checked. On Al₂O₃ on cation-terminated In₀.₅Ga₀.₅As(001): The disorder of so small a cell leaves a built-in field of about 0.5 V/nm in the film, in HSE06, which shifts its levels with depth."}], "members": [{"member": "−1", "note": "It breaks Ga2–As9, Ga2–As10 and Ga2–H263. It forms As10–H263 and O118–Al225. In HSE06 and r²SCAN H263 ends on As10 alone, and not midway in a bond.", "HSE06": 2.16, "HISS": 2.27, "r²SCAN": 2.12}, {"member": "no added charge", "note": "It breaks Ga2–As9, Ga2–As10 and Ga2–H263. It forms In3–O118 and As9–H263. In HSE06 and r²SCAN H263 ends on As9 alone, and not midway in a bond.", "HSE06": 1.48, "HISS": 1.77, "r²SCAN": 1.59, "RPBE": 1.38}], "agreement": {"margin": 0.05, "all methods": {"on_each_member's_sign": {"agree": 2, "disagree": 0}, "on_each_pair's_order": {"agree": 1, "disagree": 0}}, "HISS against HSE06": {"on_each_member's_sign": {"agree": 2, "disagree": 0}, "on_each_pair's_order": {"agree": 1, "disagree": 0}, "mean_difference": 0.2, "mean_absolute_difference_as_percent_of_the_mean_size": 11.0, "mean_absolute_difference_in_changes_between_members_as_percent_of_their_mean_size": 26.5}, "r²SCAN against HSE06": {"on_each_member's_sign": {"agree": 2, "disagree": 0}, "on_each_pair's_order": {"agree": 1, "disagree": 0}, "mean_difference": 0.035, "mean_absolute_difference_as_percent_of_the_mean_size": 4.1, "mean_absolute_difference_in_changes_between_members_as_percent_of_their_mean_size": 22.1}}}]}